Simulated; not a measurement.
{"formula": "SnS2", "space_group": "P6_3mc", "property": "Mössbauer parameters", "of": {"nucleus": "119Sn"}, "method": {"name": "r²SCAN+rVV10", "program": "dft", "known_error": "In our tests its isomer shifts missed 27 measured ones by 0.12 mm/s on average, and its splittings were typically a quarter off, and too large for tin(II)."}, "notes": ["The parameters are for atoms at rest. The splitting has the sign of eQVzz, for the excited nucleus's tabulated quadrupole moment Q of −132 mb (Stone, IAEA, INDC(NDS)-0833, 2021).", "The isomer shift is against CaSnO₃ or SnO₂, from the density at the nucleus by a straight line that is fitted to measured shifts. How well it ranks similar crystals hasn't been tested.", "Spin–orbit coupling is left out, which can move the gradients at and beside Sn. In our tests it moved some heavy elements' by next to nothing, and Bi's in Bi₂Se₃ by over half.", "The remaining notes are on the crystal's structure and ground state.", "The gap in r²SCAN+rVV10 is typically 20 to 30% too narrow, by our tests."], "values": {"sites": {"Sn": {"isomer_shift_mm_per_s": 1.08, "quadrupole_splitting_mm_per_s": -0.08, "Vzz_1e21_V_per_m2": 0.99, "asymmetry": 0, "Vzz_axis": "along c"}}}, "structure": {"cell": {"a": 3.661, "c": 11.942}, "sites": [["Sn", "2b", "1/3", "2/3", 0], ["S", "2a", 0, 0, 0.1227], ["S", "2b", "1/3", "2/3", 0.3774]], "relaxed_in": "r²SCAN+rVV10", "starting_structure": "a calculated one from the Materials Project"}, "ground_state": {"method": "r²SCAN+rVV10", "program": "dft", "energy_above_hull_meV_per_atom": 0, "magnetic_order": "none"}, "notes_on_the_results": {"notes": ["By Löwdin's projections, Sn's valence shell holds 1.17 s and 2.00 p electrons, of which the p orbital along the axis of Vzz holds 0.66 electrons, and the two across it 0.67 each on average. These counts move charge from anions to cations, so they compare only between sites with like neighbours, and to about 0.03 electron. So small an imbalance says little about the gradient. In a few test crystals an s electron was worth about +3.6 mm/s of shift, and a p electron −0.4."]}, "run_times": {"this_property": ["r²SCAN+rVV10 single point with electric field gradients (6 atoms, 400 k-points): 5 s on 4 vCPUs (AMD EPYC).", "r²SCAN+rVV10 single point (6 atoms, 400 k-points): 8 s on 4 vCPUs (AMD EPYC).", "Together these used 52 vCPU-seconds."]}}